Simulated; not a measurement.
{"material": "amorphous Ga₁O₁.₂₉N₀.₁₄ on 4H-SiC", "family": "amorphous insulators on GaN and silicon carbide", "design": {"channel": "4H-SiC", "host": "Ga", "guest": null, "share": 0.3, "nitrogen": 0.1}, "what": "one cell of amorphous Ga₁O₁.₂₉N₀.₁₄", "formula": "Ga51N7O66", "method": "Quenched from the melt with the learned potential PET-MAD, which also gave the vibrations, and relaxed with its cell in r²SCAN (our DFT code). The gap with vibrations is from one snapshot, so its difference from the gap at rest is noisy. A gap is at Γ. It passes over one filled level for every 20 anions, and up to as many empty ones that are spread over fewer than ten atoms. The optical permittivity is from r²SCAN in VASP.", "check_against_measurements": {"summary": "Barriers for holes were compared with 18 photoemission values from three groups, mostly of simple oxides on GaN. A change of insulator within one group's values was 0.63 eV off, against 1.03 eV for predicting no change, but among the metal oxides alone it was hardly better than predicting no change. Barriers for electrons failed the same check (1.6 eV off, no better than no change), and oxynitrides, the interface's own dipole and the other properties are unchecked.", "properties": {"barrier for holes": {"bar": "missed, with an error in a change of 0.63 eV, where 0.5 was allowed and predicting no change gives 1.03", "least_change_taken_as_resolved": "0.65 eV"}}, "failed": {"barrier for electrons": "an error in a change of 1.63 eV, against a bar of 0.50 and 1.60 for predicting no change"}}, "known_limit": "Against 12 measured cases on GaN and SiC, ten of this method's conduction edges were within about 0.8 eV, as often high as low. MgO's was about 3 eV too low, and that of an oxide of Al and Ti 1.5 eV too high. So a change in the barrier for electrons between insulators was no better than predicting none.", "caveats": ["By our own rule, a cell is partly crystallised if its cations' strongest Bragg peak is over half a perfect crystal's. Glassy ones have 0.15 to 0.4 of it, and some lie between.", "The hybrid's gaps of these glasses can miss those of real films by about 2 eV either way. Silica's is 9.9 eV against a measured 8.9 (Afanas'ev and Stesmans, 2000), and MgO's barriers on GaN are 2.3 eV for holes and 0.1 for electrons, against a measured 1.2 and 2.8 (Supardan and colleagues, 2019)."], "quench_ps": 14.7, "partly_crystallised": false, "density_g_cm3": 5.115, "optical_permittivity_zz": 3.575, "gap_ev": {"r2scan": 2.502, "hse06": 3.61, "dielectric_dependent_pbe0": 4.626, "dielectric_dependent_pbe0_with_vibrations": 4.26}, "cations": {"Ga": {"anions_around": 4.451, "median_bond_angstrom": 1.898}}, "largest_force_left_ev_angstrom": 0.072, "structure_from_learned_potential": {"lattice_angstrom": [[11.54, 0.0, 0.0], [0.0, 11.54, 0.0], [0.0, 0.0, 11.54]], "sites_fractional": [["Ga", 0.684, 0.5108, 0.3541], ["O", 0.1015, 0.9222, 0.5978], ["N", 0.6743, 0.6713, 0.2884], ["O", 0.3844, 0.8854, 0.0684], ["O", 0.9778, 0.397, 0.339], ["O", 0.4798, 0.2517, 0.8192], ["O", 0.8848, 0.4549, 0.8766], ["Ga", 0.2382, 0.0004, 0.5849], ["O", 0.145, 0.3053, 0.9216], ["Ga", 0.6687, 0.6312, 0.1257], ["O", 0.799, 0.561, 0.4535], ["N", 0.3897, 0.6572, 0.2264], ["O", 0.4954, 0.2811, 0.1133], ["O", 0.4629, 0.6908, 0.687], ["Ga", 0.9191, 0.4681, 0.4869], ["O", 0.3524, 0.4813, 0.8032], ["Ga", 0.9719, 0.0525, 0.0657], ["Ga", 0.2867, 0.2146, 0.5121], ["Ga", 0.1629, 0.5537, 0.115], ["Ga", 0.8942, 0.0059, 0.3604], ["O", 0.2623, 0.0718, 0.4368], ["Ga", 0.4875, 0.3744, 0.4448], ["Ga", 0.7027, 0.2185, 0.4056], ["Ga", 0.6169, 0.204, 0.9044], ["Ga", 0.5495, 0.097, 0.5377], ["Ga", 0.8061, 0.8772, 0.5935], ["Ga", 0.4365, 0.5884, 0.5598], ["O", 0.2787, 0.1388, 0.6591], ["O", 0.7645, 0.892, 0.3687], ["Ga", 0.1204, 0.7348, 0.9535], ["Ga", 0.1427, 0.3672, 0.3204], ["Ga", 0.3335, 0.8252, 0.4309], ["O", 0.4707, 0.4351, 0.6012], ["O", 0.6938, 0.2244, 0.1931], ["Ga", 0.7146, 0.4685, 0.8785], ["Ga", 0.3603, 0.9614, 0.2016], ["Ga", 0.3979, 0.1222, 0.769], ["O", 0.6035, 0.9684, 0.1796], ["O", 0.0725, 0.0822, 0.8022], ["O", 0.4605, 0.7313, 0.476], ["Ga", 0.8492, 0.1983, 0.1997], ["O", 0.0416, 0.1662, 0.6157], ["Ga", 0.7714, 0.2503, 0.6856], ["N", 0.9443, 0.2261, 0.066], ["Ga", 0.5156, 0.3951, 0.7485], ["O", 0.3174, 0.0345, 0.8739], ["Ga", 0.3571, 0.2659, 0.1929], ["N", 0.7035, 0.328, 0.9708], ["O", 0.5217, 0.5381, 0.4158], ["O", 0.6379, 0.3594, 0.392], ["Ga", 0.4055, 0.4989, 0.1941], ["Ga", 0.5085, 0.8385, 0.6103], ["O", 0.9375, 0.6614, 0.281], ["Ga", 0.9202, 0.573, 0.9754], ["Ga", 0.6087, 0.9131, 0.0224], ["O", 0.2014, 0.8515, 0.8859], ["O", 0.0572, 0.5441, 0.5221], ["O", 0.1482, 0.5743, 0.9414], ["O", 0.4326, 0.8824, 0.3179], ["Ga", 0.8181, 0.7274, 0.3666], ["O", 0.8808, 0.037, 0.1937], ["O", 0.6877, 0.183, 0.5635], ["Ga", 0.4274, 0.7297, 0.0889], ["Ga", 0.1725, 0.6063, 0.4179], ["O", 0.4018, 0.1111, 0.211], ["O", 0.8884, 0.3289, 0.5562], ["O", 0.9945, 0.9304, 0.9727], ["O", 0.9012, 0.2437, 0.7923], ["Ga", 0.4391, 0.6159, 0.8287], ["Ga", 0.1145, 0.2446, 0.0652], ["O", 0.6839, 0.3749, 0.7358], ["O", 0.0346, 0.1082, 0.375], ["O", 0.2792, 0.5513, 0.5284], ["O", 0.3881, 0.3785, 0.3094], ["O", 0.8958, 0.9054, 0.7331], ["Ga", 0.6113, 0.9461, 0.3401], ["O", 0.5946, 0.1083, 0.3659], ["O", 0.768, 0.4556, 0.2155], ["Ga", 0.1699, 0.4407, 0.5834], ["O", 0.3753, 0.7094, 0.9361], ["Ga", 0.5617, 0.1281, 0.1576], ["O", 0.7605, 0.59, 0.0015], ["O", 0.6682, 0.8555, 0.6738], ["Ga", 0.1712, 0.0961, 0.3013], ["O", 0.9972, 0.8808, 0.3336], ["O", 0.5774, 0.0834, 0.9999], ["O", 0.2878, 0.4527, 0.0918], ["Ga", 0.6434, 0.3646, 0.1215], ["O", 0.5674, 0.5226, 0.8432], ["Ga", 0.0627, 0.2433, 0.7624], ["O", 0.7388, 0.9105, 0.9215], ["O", 0.2024, 0.9531, 0.2327], ["Ga", 0.8667, 0.3014, 0.9401], ["N", 0.1805, 0.7656, 0.4017], ["O", 0.3438, 0.8837, 0.5826], ["Ga", 0.6423, 0.9721, 0.7885], ["O", 0.5602, 0.5039, 0.1351], ["O", 0.1696, 0.5217, 0.2828], ["N", 0.1904, 0.2468, 0.215], ["O", 0.9622, 0.7161, 0.915], ["O", 0.0027, 0.5058, 0.0995], ["O", 0.1343, 0.0832, 0.0495], ["O", 0.1377, 0.388, 0.7272], ["O", 0.8819, 0.0069, 0.5334], ["Ga", 0.2134, 0.4436, 0.8687], ["Ga", 0.8827, 0.8585, 0.8855], ["O", 0.7026, 0.124, 0.7922], ["Ga", 0.9898, 0.0219, 0.6675], ["Ga", 0.0414, 0.8284, 0.4811], ["O", 0.4446, 0.227, 0.5059], ["Ga", 0.1169, 0.8123, 0.2497], ["O", 0.5067, 0.0363, 0.6875], ["N", 0.1652, 0.3163, 0.475], ["Ga", 0.1558, 0.006, 0.9096], ["O", 0.5849, 0.7539, 0.0632], ["O", 0.8491, 0.187, 0.3627], ["Ga", 0.3677, 0.8806, 0.906], ["Ga", 0.5143, 0.6837, 0.3282], ["Ga", 0.992, 0.2275, 0.4771], ["O", 0.1419, 0.7219, 0.118], ["O", 0.5634, 0.94, 0.4961], ["Ga", 0.918, 0.5105, 0.2363], ["O", 0.5237, 0.8941, 0.8726], ["O", 0.8964, 0.765, 0.5172]]}, "structure_after_r2scan": {"lattice_angstrom": [[11.383, -0.237, -0.077], [-0.237, 11.739, -0.049], [-0.077, -0.049, 11.449]], "sites_fractional": [["Ga", 0.688, 0.5115, 0.3543], ["O", 0.1015, 0.9252, 0.5971], ["N", 0.6798, 0.6686, 0.2867], ["O", 0.3802, 0.8801, 0.0681], ["O", 0.979, 0.399, 0.3366], ["O", 0.4784, 0.2544, 0.8218], ["O", 0.8875, 0.4572, 0.8759], ["Ga", 0.2455, 0.9962, 0.58], ["O", 0.1456, 0.3053, 0.9236], ["Ga", 0.668, 0.6318, 0.1212], ["O", 0.8114, 0.5547, 0.4481], ["N", 0.3932, 0.6506, 0.222], ["O", 0.497, 0.2784, 0.1202], ["O", 0.468, 0.6901, 0.6852], ["Ga", 0.9208, 0.4592, 0.4883], ["O", 0.3568, 0.4814, 0.8089], ["Ga", 0.9709, 0.0548, 0.0642], ["Ga", 0.282, 0.2135, 0.5145], ["Ga", 0.1622, 0.557, 0.1157], ["Ga", 0.8914, 0.0068, 0.3634], ["O", 0.263, 0.0723, 0.4349], ["Ga", 0.4879, 0.3756, 0.4468], ["Ga", 0.7008, 0.2219, 0.3997], ["Ga", 0.619, 0.207, 0.9027], ["Ga", 0.5459, 0.1, 0.5367], ["Ga", 0.8042, 0.8761, 0.5965], ["Ga", 0.4412, 0.5875, 0.5593], ["O", 0.2784, 0.134, 0.6588], ["O", 0.7566, 0.8956, 0.3637], ["Ga", 0.1235, 0.7325, 0.9508], ["Ga", 0.1458, 0.3667, 0.3207], ["Ga", 0.3313, 0.8187, 0.426], ["O", 0.4655, 0.4347, 0.6019], ["O", 0.6977, 0.226, 0.1963], ["Ga", 0.7176, 0.4674, 0.8781], ["Ga", 0.3469, 0.9565, 0.1989], ["Ga", 0.397, 0.1228, 0.7723], ["O", 0.6028, 0.9711, 0.1764], ["O", 0.07, 0.0832, 0.8085], ["O", 0.46, 0.7304, 0.4709], ["Ga", 0.8537, 0.1974, 0.2018], ["O", 0.0412, 0.1673, 0.6208], ["Ga", 0.7738, 0.2543, 0.6836], ["N", 0.9459, 0.2248, 0.0658], ["Ga", 0.5133, 0.3965, 0.7503], ["O", 0.3188, 0.0335, 0.8779], ["Ga", 0.3604, 0.2565, 0.2026], ["N", 0.7067, 0.3308, 0.9732], ["O", 0.5289, 0.5394, 0.4204], ["O", 0.6376, 0.3606, 0.3909], ["Ga", 0.4049, 0.495, 0.1851], ["Ga", 0.5071, 0.8379, 0.6066], ["O", 0.9453, 0.6708, 0.2751], ["Ga", 0.924, 0.5753, 0.9748], ["Ga", 0.6124, 0.9149, 0.022], ["O", 0.1987, 0.8517, 0.8822], ["O", 0.0597, 0.5386, 0.5271], ["O", 0.1422, 0.5753, 0.9371], ["O", 0.4266, 0.8829, 0.3137], ["Ga", 0.8218, 0.742, 0.3567], ["O", 0.8816, 0.0396, 0.1951], ["O", 0.6865, 0.1866, 0.5595], ["Ga", 0.4274, 0.7306, 0.0875], ["Ga", 0.1701, 0.6042, 0.421], ["O", 0.3967, 0.1042, 0.2039], ["O", 0.8903, 0.3249, 0.5606], ["O", 0.996, 0.9302, 0.9778], ["O", 0.903, 0.2487, 0.7951], ["Ga", 0.4461, 0.6175, 0.8286], ["Ga", 0.1185, 0.2439, 0.067], ["O", 0.6824, 0.3724, 0.7356], ["O", 0.0349, 0.104, 0.3812], ["O", 0.2818, 0.5522, 0.5279], ["O", 0.3877, 0.3809, 0.3077], ["O", 0.8997, 0.9006, 0.7338], ["Ga", 0.6027, 0.9493, 0.3384], ["O", 0.5887, 0.1093, 0.3612], ["O", 0.7679, 0.4587, 0.2153], ["Ga", 0.1741, 0.4399, 0.5869], ["O", 0.3751, 0.7094, 0.9314], ["Ga", 0.5616, 0.1269, 0.1563], ["O", 0.7633, 0.5916, 0.0009], ["O", 0.6638, 0.8605, 0.675], ["Ga", 0.1667, 0.0902, 0.2986], ["O", 0.9859, 0.8779, 0.3384], ["O", 0.5803, 0.0868, 0.9977], ["O", 0.2803, 0.457, 0.0807], ["Ga", 0.6471, 0.365, 0.124], ["O", 0.5746, 0.5269, 0.8381], ["Ga", 0.0652, 0.2434, 0.7688], ["O", 0.743, 0.9176, 0.9218], ["O", 0.1883, 0.946, 0.2328], ["Ga", 0.8709, 0.3061, 0.9425], ["N", 0.1726, 0.761, 0.4016], ["O", 0.3419, 0.8769, 0.5804], ["Ga", 0.641, 0.9783, 0.7884], ["O", 0.5604, 0.5009, 0.1276], ["O", 0.1727, 0.5205, 0.2834], ["N", 0.1911, 0.244, 0.2199], ["O", 0.9615, 0.7182, 0.9147], ["O", 0.0004, 0.5078, 0.1017], ["O", 0.1373, 0.0863, 0.0515], ["O", 0.143, 0.3872, 0.7304], ["O", 0.8785, 0.006, 0.5369], ["Ga", 0.2162, 0.4456, 0.8777], ["Ga", 0.8833, 0.8565, 0.8867], ["O", 0.7037, 0.128, 0.7911], ["Ga", 0.9926, 0.0226, 0.6692], ["Ga", 0.0393, 0.8261, 0.4846], ["O", 0.4427, 0.2283, 0.5034], ["Ga", 0.0962, 0.7994, 0.2504], ["O", 0.5031, 0.0408, 0.688], ["N", 0.1639, 0.3155, 0.477], ["Ga", 0.1547, 0.004, 0.9125], ["O", 0.5883, 0.756, 0.0629], ["O", 0.851, 0.1882, 0.3665], ["Ga", 0.3657, 0.8807, 0.9047], ["Ga", 0.5185, 0.6768, 0.3273], ["Ga", 0.9942, 0.2252, 0.481], ["O", 0.1439, 0.7205, 0.1168], ["O", 0.5588, 0.9453, 0.496], ["Ga", 0.9204, 0.5155, 0.2409], ["O", 0.5235, 0.8965, 0.8731], ["O", 0.8875, 0.7657, 0.5159]]}, "run_times": ["r²SCAN and HSE06 on the channel's crystal in our DFT code (8 atoms): 8 s on 16 vCPUs (Intel Xeon).", "melt, quench and vibrations of the glass with PET-MAD, 6 runs (124 atoms): 2,705 to 3,780 s each on 4 vCPUs (AMD EPYC).", "r²SCAN relaxation of the glass in our DFT code, 6 runs (124 atoms): 162 to 2,187 s each on 16 vCPUs (AMD EPYC, Intel Xeon).", "levels of the glass in our DFT code, once with HSE06 and twice with dielectric-dependent PBE0, 6 runs (124 atoms): 413 to 1,172 s each on 16 vCPUs (AMD EPYC, Intel Xeon).", "melt and quench of the insulator on the channel with PET-MAD, 10 runs (296 atoms): 1,343 to 1,649 s each on 16 vCPUs (AMD EPYC).", "r²SCAN relaxation of the stack in our DFT code, 10 runs (392 atoms): 170 to 544 s each on 16 vCPUs (Intel Xeon)."]}